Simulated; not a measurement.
{"fragment": "RhCp(CO)2", "formula": "RhC7H5O2", "covered_by": "O*, 8 in the cell, or 5.1 a nm²", "abbreviations": {"Cp": "cyclopentadienyl, C5H5"}, "face": "Rh(111)", "about": "Part of a network of reactions for the thermal atomic layer deposition of Rh on itself. The slab was cut from the crystal at rev-vdW-DF2's lattice (a = 3.811 Å), and is 6.6 Å thick, with its lowest 50% of atoms held. In rev-vdW-DF2's tests of this slab with Cl, CO and an adatom, a finer k-mesh than the energies' moved an energy of adsorption by up to 0.01 eV (0.6%), a wider cell (where the site was the same) by 0.04 eV (2.1%), and more held layers by 0.06 eV (3.0%), where the percentages are of those energies' mean size. The clean slab has no moment in rev-vdW-DF2, but r²SCAN+rVV10 has a magnetic state that is 3 meV an atom lower, which isn't used.", "method": "Plane-wave PAW DFT in our DFT code. rev-vdW-DF2 made the structures and vibrations, from starts that learned potentials proposed, and r²SCAN+rVV10, optB88-vdW and RPBE are single points on those structures. optB88-vdW is close kin to rev-vdW-DF2, so their agreement shows little. RPBE has no dispersion, so it binds large fragments too weakly, to the slab and to each other. A star marks what is adsorbed. Energies are electronic, with no zero-point energy unless they say so. PET-MAD ran with D3 dispersion. The slab is Rh100, with its lowest 50 atoms held, in a cell of 1.57 nm² by 27.5 Å, with a dipole correction. Its k-mesh is 2×2 shifted for structures and 3×3 for energies, which are extrapolated from a Gaussian smearing of 0.2 eV. Each energy had a search for lower electronic states. rev-vdW-DF2's also tested for a magnet, and the other methods have spin only where it found one. In a bond or a structure the slab's atoms are marked (s) and the layer's (l), and z is from the slab's highest atom under the layer alone. Atoms count as bonded within 1.22 times the sum of their covalent radii plus 0.1 Å, and hollows of different stacking aren't told apart. Wavenumbers are with the slab held still, so by the reduced mass the stretch of a bond to one of its atoms is too low, by up to about half where that atom is much the lighter. The layer is held still too, so the stretch of a heavy atom's bond to one of its light atoms can be several times too low. The layer's copies are spectators, and whatever the equation names is added to them. Every structure has that same count, which stay whole on the slab but are arranged anew, and its energy is taken against the layer alone, as its own search arranged it, which needn't be the lowest way. What is added can squeeze the spectators into the rest of a small cell, which can cost more than on a wide face at this coverage. Only a metal atom that is added, bare or in a complex, may bond to spectators, and not if one of its ligands is their like. Any other bond to one counts as another species, and so as another step. Whether such a layer would form, or last at a process's temperature, isn't tested here.", "the_layer_alone_in_rev-vdW-DF2": {"copies_by_their_bonds": {"O to 3 Rh": 8}}, "known_errors": ["Against 9 binding energies of H, O and small molecules on Ru, Rh and Ir, derived from measurements, the mean absolute error was 0.33 eV (29% of the mean size) in rev-vdW-DF2, 0.49 (43%) in r²SCAN+rVV10, 0.33 (29%) in optB88-vdW and 0.29 (25%) in RPBE. In rev-vdW-DF2, all of them were too strong. RPBE's error is mostly that of NH₃ and two alkanes, which it binds too weakly or not at all. In rev-vdW-DF2, 7 differences between them of over 0.2 eV (0.61 on average) were 25% off, and 100% had the right sign. So rev-vdW-DF2 missed our pass mark (0.2 eV and 25%, with differences under 50% off and 85% right in sign). Trends between faces are barely tested. No measured case had a halogen, a precursor or a large ligand, or was on Mo or a compound.", "In all 26 whole reactions that were checked against tabulated enthalpies (of metal halides, carbonyls and RuO₄), all four methods put the way from the gaseous precursor to the film too far uphill, by a mean 1.6 to 1.9 eV a molecule (47% to 57% of the mean size). Their spread doesn't show this error, and how it's shared among the steps is unknown.", "That check is of clean faces. Among spectators only two values were checked, water's binding among O on Ru and CO's barrier to burning among O on Rh (with 0.44 of a layer, against the measured 0.5), and the mean absolute error was 0.18 eV (20% of the mean size) in rev-vdW-DF2, 0.33 (37%) in r²SCAN+rVV10, 0.18 (21%) in optB88-vdW and 0.27 (30%) in RPBE. These are too few for a pass.", "A lower arrangement may exist. A fragment that is no step's reactant has seldom had such a start.", "Of 161 random states and tops on covered faces, a search twice as long from another seed found one lower by over 0.1 eV for 29 (18%), by 1.12 eV at most, and only a higher one for 25. It found one for 1 of the 2 that had none.", "In 14 random cases with no spin in the narrower cells, VASP's r²SCAN+rVV10 gave the saddles' heights over their two ends within 0.008 eV of this program's on average (1.0% of their mean size), and 0.04 eV at worst."], "search": "The learned potential PET-MAD relaxed 56 starts, and then 48 changes to the lowest. The starts brought the free molecule down onto the layer or into a hole in it, or took its poses from the clean face, so a lower form may lie behind a barrier. Some were set aside, as it broke up (1 start). Another learned potential relaxed the lowest again. DFT relaxed 5 of the proposed structures.", "reaction": "RhCp(CO)2(g) → RhCp(CO)2*", "its_energy_eV": {"covered": {"rev-vdW-DF2": -2.74, "r²SCAN+rVV10": -3.22, "optB88-vdW": -2.78, "RPBE": -0.76, "range": "2.46 eV, 104% of their mean size (0.48 eV without RPBE)", "signs": "agree"}, "clean": {"rev-vdW-DF2": -3.17, "r²SCAN+rVV10": -3.64, "optB88-vdW": -3.18, "RPBE": -1.42}}, "rise_from_the_clean_face_eV": {"rev-vdW-DF2": 0.44, "r²SCAN+rVV10": 0.43, "optB88-vdW": 0.4, "RPBE": 0.65, "range": "0.25 eV, 52% of their mean size (0.04 eV without RPBE)", "signs": "agree"}, "entrance": "PET-MAD pressed the molecule through the layer onto the slab and lifted it off in several ways, and DFT relaxed only the highest point of the lowest one or two, with the height of its centre held and springs that keep its bonds from stretching far, which can raise it. A point whose layer then moved by over 0.8 Å is passed over, so the easiest way in may be lower. It lay 2.9 Å from the slab, and at -0.61 eV against the free molecule in rev-vdW-DF2. So no clear barrier over the gas was seen, but the potential may hide one further in.", "in_rev-vdW-DF2": {"bonded": "Rh to 3 Rh; C to 1 Rh (×2)", "bonded_on_the_clean_face": "Rh to 3 Rh; C to 1 Rh (×2)", "bonds_to_the_slab_Å": {"Rh1–Rh(s)": [2.61, 2.72, 2.75], "C12–Rh(s)": [1.96], "C14–Rh(s)": [1.94]}, "own_bonds_Å": {"Rh1–C2": 2.25, "Rh1–C4": 2.31, "C2–C4": 1.43, "Rh1–C6": 2.31, "C4–C6": 1.43, "Rh1–C8": 2.25, "C6–C8": 1.44, "Rh1–C10": 2.25, "C2–C10": 1.43, "C8–C10": 1.43, "Rh1–C12": 2.06, "C12–O13": 1.18, "Rh1–C14": 2.09, "C14–O15": 1.18}, "bader_charge_e": 0.16, "bader_charges_e": {"Rh1": 0.44, "C2": -0.07, "C4": -0.07, "C6": -0.08, "C8": -0.07, "C10": -0.07, "C12": 0.85, "O13": -1.08, "C14": 0.86, "O15": -1.08}, "work_function_eV": {"the_layer_alone": 6.08, "with_it": 5.21}, "wavenumbers_cm-1": "46 54 65 79 97 110 124 137 228 239 266 281 316 340 376 403 447 459 498 546 555 799 800 803 815 857 911 915 991 1002 1042 1043 1103 1249 1319 1327 1399 1412 1823 1839 3129 3137 3146 3148 3162", "to_the_nearest_spectators_Å": ["H7–O(l) 2.55", "H5–O(l) 2.68", "O13–O(l) 2.84"], "structure_Å": "Rh1 0.00 0.00 2.21; C2 0.27 1.38 3.96; H3 -0.41 2.22 4.11; C4 1.50 1.43 3.24; H5 1.94 2.30 2.77; C6 2.06 0.11 3.24; H7 3.00 -0.19 2.79; C8 1.16 -0.74 3.98; H9 1.30 -1.80 4.15; C10 0.07 0.05 4.45; H11 -0.78 -0.30 5.03; C12 -0.81 -1.89 2.03; O13 -1.25 -2.61 2.85; C14 -1.96 0.72 2.05; O15 -2.72 1.02 2.89; Rh(s) -1.69 0.63 0.13; Rh(s) -0.39 -1.71 0.12; Rh(s) 1.04 0.61 -0.10; O(l) 5.02 -0.17 1.25; O(l) 3.65 3.68 1.23; O(l) -0.44 -4.81 1.25"}, "doubts": ["Some of these results are doubtful; see the notes after them."], "notes_on_the_results": {"doubts": ["On PET-MAD 7 of 64 starts of RhCp(CO)2* on the clean face broke up, so it may split as it lands. Its state is only the lowest that stayed whole."]}, "run_times": ["a search for a fragment's layers with the learned potential PET-MAD (133 atoms): 1,316 s on 16 vCPUs (AMD EPYC).", "anneals by molecular dynamics, and relaxations with a learned potential, and not DFT (108 atoms): 112 s on one shared H100.", "relaxations with a learned potential, and not DFT, 2 runs (108 to 123 atoms): 1 to 2 s each on one shared H100.", "rev-vdW-DF2 relaxation of a slab in our DFT code, 9 runs (108 to 123 atoms): 73 to 1,511 s each on 16 vCPUs (AMD EPYC, Intel Xeon).", "rev-vdW-DF2 single point on a slab in our DFT code, with a search for lower electronic states, 4 runs (108 to 123 atoms): 65 to 1,511 s each on 16 vCPUs (AMD EPYC).", "a search for a fragment's poses with the learned potential PET-MAD (115 atoms): 945 s on 16 vCPUs (AMD EPYC).", "a search for a fragment's poses among spectators with the learned potential PET-MAD, 2 runs (123 atoms): 1,003 to 1,125 s each on 16 vCPUs (AMD EPYC).", "r²SCAN+rVV10 single point on a slab in our DFT code, with a search for lower electronic states, 3 runs (108 to 123 atoms): 341 to 761 s each on 16 vCPUs (AMD EPYC, Intel Xeon).", "optB88-vdW single point on a slab in our DFT code, with a search for lower electronic states, 3 runs (108 to 123 atoms): 108 to 194 s each on 16 vCPUs (AMD EPYC).", "RPBE single point on a slab in our DFT code, with a search for lower electronic states, 3 runs (108 to 123 atoms): 83 to 134 s each on 16 vCPUs (AMD EPYC).", "a run of our DFT code that needed more memory (123 atoms): 748 s on 16 vCPUs (Intel Xeon).", "rev-vdW-DF2 single point on a slab in our DFT code, with a search for lower electronic states (123 atoms): 493 s on 32 vCPUs (AMD EPYC).", "rev-vdW-DF2 force constants of an adsorbate by finite differences in our DFT code, 3 runs (123 atoms): 1,213 to 3,802 s each on 16 vCPUs (AMD EPYC, Intel Xeon).", "rev-vdW-DF2 relaxation with a molecule's height held in our DFT code, with the learned potential PET-MAD choosing the steps, 2 runs (123 atoms): 412 to 628 s each on 16 vCPUs (AMD EPYC)."]}